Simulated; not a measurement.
{"formula": "CoNi3Ga4", "space_group": "I4/mmm", "property": "relaxed structure and formation energy", "method": {"name": "r²SCAN", "program": "dft", "known_error": "On magnetic metals in our tests, it missed measured formation enthalpies by 0.08 eV per atom and volumes by 2% on average. Its competing phases and elements may have used any of our builds. Put on one zero, their energies agreed within 0.13 meV per atom in nine of ten, but about one magnetic run in fifty ended in another state."}, "notes": ["A learned potential took the relaxation's first steps, and DFT finished it. No distortion of lower symmetry was looked for, except any that an order of spins or orbitals brings, so the crystal may be unstable against one.", "The hull is built from a list of measured and predicted phases of these elements, in the same method. Most of those were relaxed by a learned potential and then loosely by DFT, which in a few left the potential's cell as it was.", "In our tests the cohesive energies of 22 transition metals missed by 0.4 eV per atom on average, and a compound carries its elements' errors in proportion.", "The states at the Fermi level are averaged over about 0.1 eV.", "A label such as Ni1 counts that element's sites, in the structure's order.", "The formation energy is relative to ferromagnetic fcc Co (lower in r²SCAN than its usual form), ferromagnetic fcc Ni and α-Ga.", "Our list of phases has no other structure of this formula, so none was compared.", "r²SCAN puts the magnetic metals Cr, Fe and Co too low in energy beside many of their compounds, so one that has been made can seem unstable, most of all where that element is among its competing phases. In our tests, the formation energies of CoSb, Co₂P, Zr₂Co, HfCo₂, FeGe, FeSi and Cr₃Si lay about 0.1 to 0.2 eV per atom above measured ones, but those of Pt's alloys with Cr or Fe (CrPt₃, FePt, FePt₃ and Fe₃Pt) lay about as far below.", "r²SCAN can give a metal moments that are too large, or that the real one lacks, and can choose the wrong order."], "values": {"formation_energy_eV_per_atom": -0.321, "energy_above_hull_meV_per_atom": 46, "cohesive_energy_eV_per_atom": 4.08, "band_gap_eV": 0.0, "states_at_fermi_level_per_eV_per_atom": 0.31, "unenhanced_sommerfeld_coefficient_mJ_per_K2_per_mol_of_atoms": 0.73, "density_g_per_cm3": 8.93, "volume_Å3_per_atom": 11.94, "magnetic_order": "antiferromagnetic", "kind_of_order_is_decided_in_this_method": true, "net_moment_μB_per_formula_unit": 0.0, "dimensions_of_bonding": 3, "is_polar": false, "nearest_neighbours_Å": {"Ni–Ga": 2.48, "Co–Ga": 2.49}, "neighbours": {"Co": "8 Ga at 2.49 Å and 6 Ni at 2.87 Å", "Ni1": "8 Ga at 2.49 Å, 4 Co at 2.87 Å and 2 Ni at 2.92 Å", "Ni2": "8 Ga (4 at 2.48 and 4 at 2.51 Å), 1 Co at 2.87 Å and 5 Ni (4 at 2.87 and 1 at 2.92 Å)", "Ga": "6 Ni (2 at 2.48, 2 at 2.49 and 2 at 2.51 Å), 2 Co at 2.49 Å and 6 Ga (4 at 2.87, 1 at 2.89 and 1 at 2.90 Å)"}, "lowest_mixture_of_other_formulas": [{"formula": "Ni2Ga3", "space_group": "P-3m1", "share_of_atoms": 0.625, "formation_energy_eV_per_atom": -0.426, "structure_is_from": "the Materials Project"}, {"formula": "NiGa", "space_group": "P6/mmm", "share_of_atoms": 0.25, "formation_energy_eV_per_atom": -0.402, "structure_is_by_analogy": true}, {"formula": "Co", "share_of_atoms": 0.125}], "energy_above_that_mixture_meV_per_atom": 46}, "structure": {"cell": {"a": 4.062, "c": 11.583}, "sites": [["Co", "2a", 0, 0, 0], ["Ni", "2b", 0, 0, 0.5], ["Ni", "4e", 0, 0, 0.2475], ["Ga", "8g", 0, 0.5, 0.1251]], "relaxed_in": "r²SCAN", "before_relaxation": {"source": "a calculated one from the Alexandria database", "space_group": "I4/mmm", "cell": {"a": 3.998, "c": 12.358}, "sites": [["Co", "2a", 0, 0, 0], ["Ni", "2b", 0, 0, 0.5], ["Ni", "4e", 0, 0, 0.2446], ["Ga", "8g", 0, 0.5, 0.1239]]}}, "notes_on_the_results": {"notes": ["The NiGa in the mixture lies 41 meV per atom below a measured form, which is in space group Pm-3m (COD 1523760)."]}, "run_times": {"relaxation_and_ground_state": ["The learned potential PET-OMat, first guess at the structure, which DFT may not use (8 atoms): 7 s on 4 vCPUs (AMD EPYC).", "r²SCAN single point, 7 runs: from 9 s (8 atoms, 100 k-points, spin-polarised) to 28 s (8 atoms, 864 k-points, spin-polarised) on 4 vCPUs (AMD EPYC), summing to 1.8 min.", "r²SCAN single point, 5 runs (spin-polarised): from 14 s (16 atoms, 432 k-points) to 45 s (32 atoms, 144 k-points, light settings) on 16 vCPUs (AMD EPYC), summing to 1.9 min.", "r²SCAN relaxation, 3 runs (spin-polarised): from 13 s (8 atoms, 400 k-points, 6 steps) to 22 s (16 atoms, 432 k-points, 4 steps) on 16 vCPUs (AMD EPYC), summing to 54 s.", "r²SCAN single point with band energies (16 atoms, 432 k-points, bands at 115 k-points, spin-polarised): 28 s on 16 vCPUs (AMD EPYC).", "Together these used 59 vCPU-minutes."]}}